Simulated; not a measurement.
{"formula": "KNH2", "space_group": "P2_1/m", "property": "orbital make-up of the electronic states", "method": {"name": "r²SCAN+rVV10, with Löwdin's projections of the states", "program": "our DFT code", "known_error": "In our tests on 61 crystals, our DFT code and VASP agreed within 0.05 eV on a centre and 1 point on a share nine times in ten, but another choice of orbitals often changes a share by 10 to 60% of itself, and typically moves a centre by 0.1 eV, or by 0.3 for an early metal's d and 0.7 for a metal's p."}, "notes": ["Our DFT code projects the states on free atoms' orbitals, made orthogonal by Löwdin's method, and our own script averages over energy, so counts and shares are approximate.", "A shell's centre is the mean energy of the middle 80% of its filled states, over all its element's atoms, and its marks are the means around their 10% and 90% points. Its count includes its share of the bonds, so a formally empty shell has one too.", "What a shell has below the lowest energy that is counted, as in the 2s bands of N, O and F, is left out, so its count can be short.", "Energies are from the valence-band top, and states are counted down to −12 eV, or −17 for K 3p. A shell may have gaps between its marks, so its centre is a mean and needn't be a level. Weight in a distant band can pull a mark far out, and the centre too.", "The shares of the highest filled and the lowest empty state are means over any states that are degenerate with them. Those within 0.3 eV can differ, since a flatter band nearby can outweigh that state.", "The remaining notes are on the crystal's structure and ground state.", "The gap in r²SCAN+rVV10 is typically 20 to 30% too narrow, by our tests."], "caution": "Some of these results are doubtful; see the notes after them.", "structure": {"cell": {"a": 4.508, "b": 3.71, "c": 6.1, "beta": 95.49}, "sites": [["K", "2e", 0.2229, 0.25, 0.3088], ["N", "2e", 0.275, 0.25, 0.7665], ["H", "4f", 0.3028, 0.0377, 0.874]], "relaxed_in": "r²SCAN+rVV10", "starting_structure": "a measured one from the Crystallography Open Database"}, "values": {"filled_shells": {"K 3p": {"electrons_per_atom": 6.0, "centre_eV": -13.0, "lower_mark_eV": -13.2, "upper_mark_eV": -12.9}, "N 2p": {"electrons_per_atom": 4.5, "centre_eV": -2.4, "lower_mark_eV": -6.1, "upper_mark_eV": -0.3}, "H 1s": {"electrons_per_atom": 0.4, "centre_eV": -5.67, "lower_mark_eV": -6.4, "upper_mark_eV": -3.0}}, "shares_within_0.3_eV_of_the_valence_band_top_percent": {"N 2p": 95, "the rest": 5}, "shares_within_0.3_eV_of_the_conduction_band_bottom_percent": {"H 1s": 8, "N 2p": 5, "the rest": 87}, "shares_of_the_highest_filled_state_percent": {"N 2p": 97, "the rest": 3}, "shares_of_the_lowest_empty_state_percent": {"H 1s": 8, "N 2p": 3, "the rest": 89}}, "ground_state": {"method": "r²SCAN+rVV10", "program": "our DFT code", "energy_above_hull_meV_per_atom": 0, "magnetic_order": "none"}, "notes_on_the_results": {"notes": ["The highest energy at which K 3p holds most of the states is −12.80 eV, and the next band begins 6.20 eV above that.", "The rest of the states lies in shells that aren't named, such as most elements' outer s, or in no orbital, as between the atoms. At the conduction-band bottom it is so large that the named shells are a poor description. Most metals' empty p shells aren't projected on, so their neighbours' counts and shares take in part of that weight.", "The remaining notes are on the crystal's structure and ground state.", "Its volume ends 8% smaller than in the measured structure from which it began. The calculation leaves out thermal and zero-point expansion.", "Learned potentials relaxed some other structures of this formula and put them higher, and DFT didn't calculate them, so one may still be lower."]}, "run_times": {"this_property": ["Our DFT code, r²SCAN+rVV10 single point with density of states (8 atoms, 168 k-points, 1,755-point k-mesh for the density of states): 8 s on 16 vCPUs (AMD EPYC)."]}}